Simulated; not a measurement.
{"formula": "In2AlP3", "space_group": "I-4m2", "property": "surface energy and band edges", "of": {"face": "(1 0 0)", "termination": "In2AlP3, with In2AlP3 at 2.03 Å beneath it as cut"}, "method": {"name": "r²SCAN on a slab, with HSE06 for the band edges that are marked so", "program": "dft", "known_error": "In our tests on ten faces, ionisation energies were on average 0.4 eV off in HSE06 and 0.8 in r²SCAN, and up to 1.1 and 1.7 too low (MgO), and seven faces' affinities 0.3 and 0.4 eV off on average, and up to 0.9 and 1.2; the surface energy is untested."}, "notes": ["The band edges are the crystal's own, and leave out the face's states in the gap.", "The cut breaks 5.7 In–P (2.54 to 2.55 Å) and 2.8 Al–P (2.40 Å) bonds per nm², for the two new faces together.", "The slab is bare and stoichiometric. A learned potential (PET-OMat) chose its cut and starting positions, from which r²SCAN relaxed it, with its middle held. A reconstruction may have been missed.", "The remaining notes are on the crystal's structure and ground state.", "The gap in r²SCAN is typically 20 to 30% too narrow, by our tests."], "structure": {"cell": {"a": 4.067, "c": 17.308}, "sites": [["In", "4e", 0, 0, 0.3377], ["Al", "2a", 0, 0, 0], ["P", "2c", 0, 0.5, 0.25], ["P", "4f", 0, 0.5, 0.5737]], "relaxed_in": "r²SCAN", "starting_structure": "a calculated one, made by putting other elements into a structure from the Materials Project or the Crystallography Open Database and relaxing it with the learned potential PET-OMat", "slab": {"atoms": 54, "thickness_A": 18.3, "surface_cell": {"a": 4.07, "b": 17.31, "gamma": 90.0}}}, "values": {"surface_energy_J_per_m2": 0.81, "ionisation_energy_eV": 5.52, "electron_affinity_eV": 3.74, "ionisation_energy_hse06_eV": 5.73, "electron_affinity_hse06_eV": 3.64, "gap_at_face_eV": 1.43, "empty_surface_states_below_conduction_bottom_eV": 0.34, "tensile_surface_stress_averaged_over_directions_N_per_m": 0.5, "outer_atoms_move_out_from_slab_middle_A": {"In": -0.42, "Al": -0.47, "P": {"least": 0.08, "greatest": 0.29}}}, "ground_state": {"method": "r²SCAN", "program": "dft", "energy_above_hull_meV_per_atom": 15, "magnetic_order": "none"}, "run_times": {"this_property": ["The learned potential PET-OMat, first guess at the structure, which DFT may not use (6 atoms): 11 s on 4 vCPUs (AMD EPYC).", "The learned potential PET-OMat, screening and relaxations of candidate slabs, 4 runs (at most 128 atoms): from 22 s (1 face) to 3.1 min (13 faces) on 16 vCPUs, summing to 5.4 min.", "r²SCAN relaxation in a fixed cell, 6 runs (cell with vacuum): from 16 s (24 atoms, 9 k-points, 7 steps) to 32 s (54 atoms, 6 k-points, 6 steps) on 16 vCPUs (AMD EPYC), summing to 2.2 min.", "r²SCAN single point, 13 runs: from 17 s (36 atoms, 8 k-points, cell with vacuum) to 2.0 min (36 atoms, 100 k-points, cell with vacuum) on 16 vCPUs (AMD EPYC), summing to 10 min.", "r²SCAN single point, 12 runs: from 8 s (6 atoms, 96 k-points) to 86 s (6 atoms, 1,428 k-points) on 4 vCPUs (AMD EPYC), summing to 5.5 min.", "r²SCAN single point with band energies, 3 runs (cell with vacuum): from 41 s (36 atoms, 16 k-points, bands at 38 k-points) to 67 s (54 atoms, 10 k-points, bands at 21 k-points) on 16 vCPUs (AMD EPYC), summing to 2.7 min.", "r²SCAN single point with band energies, 2 runs (6 atoms, bands at 1 k-point): 6 s (64 k-points) and 6 s (75 k-points) on 4 vCPUs (AMD EPYC).", "HSE06 single point with band energies (6 atoms, 64 k-points, bands at 1 k-point): 12 s on 16 vCPUs (Intel Xeon).", "HSE06 single point, 3 runs (cell with vacuum): from 30 s (24 atoms, 9 k-points) to 55 s (36 atoms, 3 k-points) on 16 vCPUs (AMD EPYC), summing to 2.3 min.", "Together these used 6.5 vCPU-hours.", "These runs were for 6 cuts of its faces together."]}}